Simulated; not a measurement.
{"formula": "Fe15ZnAl4", "space_group": "P4/mmm", "property": "relaxed structure and formation energy", "method": {"name": "r²SCAN", "program": "dft", "known_error": "On magnetic metals in our tests, it missed measured formation enthalpies by 0.08 eV per atom and volumes by 2% on average. Its competing phases and elements may have used any of our builds. Put on one zero, their energies agreed within 0.13 meV per atom in nine of ten, but about one magnetic run in fifty ended in another state."}, "notes": ["A learned potential took the relaxation's first steps, and DFT finished it. No distortion of lower symmetry was looked for, except any that an order of spins or orbitals brings, so the crystal may be unstable against one.", "The hull is built from a list of measured and predicted phases of these elements, in the same method. Most of those were relaxed by a learned potential and then loosely by DFT, which in a few left the potential's cell as it was.", "In our tests the cohesive energies of 22 transition metals missed by 0.4 eV per atom on average, and a compound carries its elements' errors in proportion.", "The states at the Fermi level are averaged over about 0.1 eV.", "A label such as Fe1 counts that element's sites, in the structure's order.", "The formation energy is relative to ferromagnetic bcc Fe, hcp Zn and fcc Al.", "Our list of phases has no other structure of this formula, so none was compared.", "r²SCAN puts the magnetic metals Cr, Fe and Co too low in energy beside many of their compounds, so one that has been made can seem unstable, most of all where that element is among its competing phases. In our tests, the formation energies of CoSb, Co₂P, Zr₂Co, HfCo₂, FeGe, FeSi and Cr₃Si lay about 0.1 to 0.2 eV per atom above measured ones, but those of Pt's alloys with Cr or Fe (CrPt₃, FePt, FePt₃ and Fe₃Pt) lay about as far below.", "r²SCAN can give a metal moments that are too large, or that the real one lacks, and can choose the wrong order."], "values": {"formation_energy_eV_per_atom": -0.139, "energy_above_hull_meV_per_atom": 19, "cohesive_energy_eV_per_atom": 4.43, "band_gap_eV": 0.0, "states_at_fermi_level_per_eV_per_atom": 0.42, "unenhanced_sommerfeld_coefficient_mJ_per_K2_per_mol_of_atoms": 0.99, "density_g_per_cm3": 6.95, "volume_Å3_per_atom": 12.07, "magnetic_order": "ferromagnetic", "kind_of_order_is_decided_in_this_method": true, "net_moment_μB_per_formula_unit": 36.57, "dimensions_of_bonding": 3, "is_polar": false, "nearest_neighbours_Å": {"Fe–Al": 2.57, "Fe–Fe": 2.57, "Fe–Zn": 2.57}, "neighbours": {"Fe1": "4 Zn at 2.57 Å and 8 Fe at 2.58 Å [cuboctahedron]", "Fe2, Fe3, Fe4 and Fe6": "8 Fe at 2.57 to 2.58 Å and 4 Al at 2.57 to 2.58 Å [cuboctahedron]", "Fe5": "8 Fe (4 at 2.57 and 4 at 2.58 Å), 2 Al at 2.57 Å and 2 Zn at 2.58 Å [cuboctahedron]", "Zn": "12 Fe (4 at 2.57 and 8 at 2.58 Å) [cuboctahedron]", "Al1 and Al2": "12 Fe at 2.57 to 2.58 Å [cuboctahedron]"}, "shortest_distances_of_other_pairs_Å": {"Zn–Zn": 3.63, "Al–Al": 3.63, "Zn–Al": 3.65}, "lowest_mixture_of_other_formulas": [{"formula": "Fe3Al", "space_group": "R-3m", "share_of_atoms": 0.544, "formation_energy_eV_per_atom": -0.188, "structure_is_from": "our own calculations"}, {"formula": "Fe5Al", "space_group": "C2/m", "share_of_atoms": 0.383, "formation_energy_eV_per_atom": -0.138, "structure_is_by_analogy": true}, {"formula": "Fe4Zn9", "space_group": "I-43m", "share_of_atoms": 0.072, "formation_energy_eV_per_atom": -0.031, "structure_is_from": "the Materials Project"}], "energy_above_that_mixture_meV_per_atom": 19}, "structure": {"cell": {"a": 3.635, "c": 18.277}, "sites": [["Fe", "1a", 0, 0, 0], ["Fe", "2e", 0, 0.5, 0.5], ["Fe", "2g", 0, 0, 0.2002], ["Fe", "2g", 0, 0, 0.4], ["Fe", "4i", 0, 0.5, 0.1], ["Fe", "4i", 0, 0.5, 0.2999], ["Zn", "1c", 0.5, 0.5, 0], ["Al", "2h", 0.5, 0.5, 0.1996], ["Al", "2h", 0.5, 0.5, 0.3999]], "relaxed_in": "r²SCAN", "before_relaxation": {"source": "a calculated one from the Alexandria database", "space_group": "P4/mmm", "cell": {"a": 3.596, "c": 18.714}, "sites": [["Fe", "1a", 0, 0, 0], ["Fe", "2e", 0, 0.5, 0.5], ["Fe", "2g", 0, 0, 0.205], ["Fe", "2g", 0, 0, 0.4008], ["Fe", "4i", 0, 0.5, 0.1013], ["Fe", "4i", 0, 0.5, 0.301], ["Zn", "1c", 0.5, 0.5, 0], ["Al", "2h", 0.5, 0.5, 0.2017], ["Al", "2h", 0.5, 0.5, 0.4005]]}}, "run_times": {"relaxation_and_ground_state": ["The learned potential PET-OMat, first guess at the structure, which DFT may not use (20 atoms): 9 s on 4 vCPUs (AMD EPYC).", "r²SCAN single point, 19 runs (20 atoms): from 22 s (128 k-points, light settings) to 3.4 min (128 k-points, spin-polarised, light settings) on 4 vCPUs (Intel Xeon), summing to 19 min.", "r²SCAN single point, 30 runs (spin-polarised): from 12 s (20 atoms, 196 k-points, light settings) to 2.0 min (40 atoms, 324 k-points) on 16 vCPUs, summing to 20 min.", "r²SCAN relaxation, 5 runs (spin-polarised): from 40 s (20 atoms, 162 k-points, 7 steps) to 2.4 min (40 atoms, 100 k-points, 6 steps) on 16 vCPUs (Intel Xeon), summing to 7.9 min.", "r²SCAN single point, 2 runs (20 atoms, spin-polarised): 3.1 min (900 k-points) and 3.7 min (128 k-points, light settings) on 16 vCPUs (Intel Xeon).", "r²SCAN single point, 4 runs (20 atoms, 128 k-points, spin-polarised, light settings): 2.5 to 5.7 min each on 4 vCPUs (Intel Xeon), summing to 15 min.", "r²SCAN relaxation, 2 runs (20 atoms, spin-polarised): 5.2 min (162 k-points, 7 steps) and 15 min (900 k-points, 6 steps) on 16 vCPUs (Intel Xeon).", "r²SCAN single point with band energies (20 atoms, 900 k-points, bands at 124 k-points, spin-polarised): 3.1 min on 16 vCPUs (Intel Xeon).", "Together these used 18 vCPU-hours."]}}